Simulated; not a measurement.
{"formula": "Ti4ON3", "space_group": "Pm-3m", "property": "Raman spectrum", "method": {"name": "harmonic modes at Γ, from force constants by perturbation theory in r²SCAN", "program": "The DFT code, with our own scripts for the modes and their symmetries", "known_error": "In our tests on 8 metals, half of 23 measured Raman lines were met within 2.1%, but three were 13 to 15% off."}, "notes": ["The k-points can move a metal's low modes far: in our tests a denser mesh raised one by half in one metal, and made a large imaginary one real in another."], "structure": {"cell": {"a": 4.238}, "sites": [["Ti", "1a", 0, 0, 0], ["Ti", "3c", 0, 0.5, 0.5], ["O", "1b", 0.5, 0.5, 0.5], ["N", "3d", 0.5, 0, 0]], "relaxed_in": "r²SCAN", "starting_structure": "an ordered model of a disordered alloy, made by putting other elements into a structure from the Materials Project or the Crystallography Open Database and relaxing it with the learned potential PET-OMat"}, "values": {"lines_allowed_by_symmetry": 0, "strongest_line_cm-1": null, "strongest_line_percent_of_area": null, "strongest_line_efficiency_1e-9_per_cm_per_sr": 0, "total_efficiency_1e-9_per_cm_per_sr": 0, "lines": [], "optical_modes_by_where_symmetry_allows_them": {"infrared": "5T1u", "neither Raman nor infrared": "2T2u"}}, "ground_state": {"method": "r²SCAN", "program": "dft", "energy_above_hull_meV_per_atom": 59, "magnetic_order": "none"}, "notes_on_the_results": {"notes": ["There is no first-order Raman line. Weaker scattering by pairs of phonons isn't calculated.", "A separate calculation of its harmonic spectrum, by frozen waves, found no imaginary mode at its own wavevectors."]}, "run_times": {"this_property": ["r²SCAN DFPT Γ-point phonons with their ground state (8 atoms, 1,372 k-points): 2.4 min on 16 vCPUs (AMD EPYC)."]}}